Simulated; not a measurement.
{"material": "amorphous SiO₂/largely crystalline HfO₂ with an oxide layer of 50% Nd and 50% Sc, at 3.6×10¹⁴ cations/cm²", "family": "thinner and thicker dipole layers between amorphous silica and largely crystalline hafnia", "design": {"dopant": "Sc", "codopant": "Nd", "share": 50, "cations": 4}, "added_cations_1e14_per_cm2": {"Nd": 1.81, "Sc": 1.81}, "method": "Learned potentials made this structure. NEP89 quenched the two films, and PET-MAD relaxed them, and then, with every mass set to 25 u, melted the middle of the stack at 5000 K, held it at 3200 K for 4.5 ps, cooled it to 1400 K in 9 ps and then to 100 K, and relaxed it. r²SCAN in our DFT code at 500 eV (PAW, Γ point, dipole correction) then relaxed it for up to 12 steps, towards 0.12 eV/Å. Atoms tagged 0 stayed where the potentials put them, and those tagged 2 moved as one body. The undoped stacks' and crystalline oxides' values were calculated beforehand in our DFT code, with the same PAW files. A threshold shift is the vacuum step of a blank, which is the same stack with a layer of HfO₂, less this stack's. The learned potential is poor for open 4f shells, so it melted La in place of Nd, and only the DFT relaxation tells the two apart. There Nd is trivalent, with its 4f electrons held in the core, so their levels are left out of the gap. The blank's layer has as many cations as this one. What HSE06 adds to the blank is taken from a blank with eight. No cell was tested for whether bonds still join the silica to the hafnia.", "check_against_measurements": "At this dose the method failed its check. With La, Al and Y, mean shifts from the blank were 0.165 V off, where predicting no shift gives 0.166, though the three came out in the measured order. From the stack with no layer, which wasn't the check's zero, they were 0.05 V off. The measured values were interpolated or scaled from other doses, and the other elements and quantities are unchecked at this one. No measured shift was compared for Nd. Measured with Sc alone, in other stacks: −0.05 V for a whole film of its oxide, with fixed charge taken out (Adachi et al., ECS Transactions 11(4), 157, 2007).", "limits": "There is no silicon channel, gate metal or fixed charge, and the layer was put at the interface by hand. The potentials have no explicit long-range electrostatics. PET-MAD's energies favour large dipoles more than r²SCAN's do, so it probably exaggerates differences between layers. The slab's free faces can set its gap. The melt's height is fixed by an assumed volume for each oxide, which the added thickness mostly repeats.", "note": "This is one small glass. Its step scatters from glass to glass by 0.6 to 1.2 V, depending on the layer, so only the mean of many is a prediction. A state's shares are as our DFT code divides it among the atoms, and another division would give other shares.", "caution": "Some of these results are doubtful; see the notes after them.", "zero_of_the_shifts": "The blank only adds HfO₂ to HfO₂, which should shift nothing, yet its vacuum step lies 0.21 ± 0.05 V from that of the stack with no layer, for an unknown cause. So the zero of these shifts is unsure by about that much, and those from the blank were mostly more negative than the measured ones.", "threshold_shift_of_all_cells_V": {"mean": -0.239, "standard_error": 0.07, "cells": 127, "mean_from_the_stack_with_no_layer": -0.028}, "r2SCAN": {"vacuum_step_hafnia_less_silica_eV": -1.334, "slab_gap_eV": 4.019, "highest_filled_state_shares": {"O": 0.92, "Si": 0.05, "Hf": 0.01, "Sc": 0.01, "Nd": 0.0}, "lowest_empty_state_shares": {"O": 0.4, "Si": 0.0, "Hf": 0.6, "Sc": 0.0, "Nd": 0.0}, "threshold_shift_V": -0.063, "largest_force_left_eV_per_angstrom": 0.095, "dopants": {"Nd": {"effective_coordination_number": 5.56, "oxygen_bond_angstrom": 2.418, "share_of_its_oxygens_on_Si": 0.27, "share_of_its_oxygens_on_Hf": 0.91}, "Sc": {"effective_coordination_number": 4.36, "oxygen_bond_angstrom": 2.071, "share_of_its_oxygens_on_Si": 0.82, "share_of_its_oxygens_on_Hf": 0.45}}, "Si_O_Si_bridges": 40, "oxygens_on_one_Si": 16, "O_O_bonds": 0}, "structure_from_the_learned_potentials": {"cell_angstrom": [10.5, 10.5, 28.0], "elements": "O Si Si Si O O O Si O O O Si Si O Si O Si Si Si O Si O O Si O O O Si Si O O O O O Si O O Si O O Si O O O O Si O O Si O O O O Si O Si O O O Si Si O O Si O O O O O O O O O O O O O O O Hf O O O Hf O O O Hf O O Hf O Hf O O O O Hf O O O Hf O O Hf O O Hf Hf Hf O O O Hf O Hf O O O O O Hf Hf Hf Hf O O O Hf Hf O O Hf O O O Hf Hf Hf O Hf O O O O O O Sc Nd O O Sc Nd O", "tags": "0011110000011011100100011010011000111010011111001101010011111000110111101221211111121212122121112112222112212112212122121212211112221222112122211111111111", "positions_angstrom": [[3.377, 3.662, 5.951], [4.443, 4.417, 6.935], [7.173, 6.593, 9.059], [6.383, 2.962, 11.665], [7.099, 7.207, 12.534], [2.54, 7.317, 11.768], [4.053, 10.207, 8.399], [3.452, 9.07, 7.396], [10.32, 10.194, 5.764], [0.429, 7.787, 7.048], [9.6, 4.135, 7.262], [3.157, 2.812, 15.694], [4.86, 10.016, 9.97], [0.727, 4.237, 5.307], [3.334, 5.94, 12.047], [3.726, 0.04, 10.945], [0.93, 7.54, 11.474], [1.226, 7.245, 8.396], [0.24, 4.218, 8.381], [2.5, 4.943, 12.96], [5.361, 7.169, 6.879], [0.87, 9.965, 8.219], [9.397, 2.346, 5.274], [6.653, 7.61, 11.014], [0.8, 1.22, 10.152], [4.699, 8.564, 6.492], [8.198, 0.002, 12.094], [9.644, 3.925, 5.675], [10.428, 0.563, 8.894], [0.648, 9.008, 11.984], [8.993, 0.246, 9.608], [4.219, 6.012, 6.812], [7.773, 5.666, 7.906], [6.551, 6.678, 5.887], [0.905, 2.813, 10.7], [5.092, 3.148, 10.729], [10.328, 3.615, 9.776], [0.819, 9.331, 6.719], [6.083, 2.092, 12.982], [2.749, 7.837, 8.234], [1.814, 3.294, 6.154], [7.916, 7.802, 9.925], [1.88, 2.546, 14.727], [0.624, 0.877, 12.992], [4.762, 6.175, 12.783], [1.604, 0.984, 14.204], [6.019, 4.172, 6.542], [0.948, 5.666, 8.492], [7.79, 0.653, 10.639], [7.631, 2.279, 10.866], [9.992, 1.498, 7.641], [0.116, 6.369, 12.274], [1.41, 1.772, 5.743], [3.83, 3.873, 10.031], [2.364, 9.515, 6.268], [7.235, 5.285, 6.397], [2.989, 1.77, 16.992], [2.471, 3.07, 10.396], [0.678, 7.66, 9.856], [7.924, 10.462, 13.718], [6.311, 5.811, 12.975], [4.112, 3.984, 8.459], [5.928, 7.349, 8.407], [10.37, 1.303, 6.06], [6.426, 6.03, 10.402], [8.195, 1.381, 14.589], [1.483, 3.366, 7.752], [6.333, 0.268, 9.968], [5.402, 8.585, 10.714], [0.447, 3.21, 12.147], [3.642, 5.368, 10.566], [8.346, 4.826, 5.28], [3.162, 4.211, 16.503], [3.382, 5.423, 20.909], [10.38, 0.172, 20.906], [10.04, 9.753, 17.606], [6.88, 7.95, 20.719], [5.185, 6.682, 19.024], [4.929, 1.463, 19.002], [3.444, 7.885, 18.623], [9.116, 4.569, 14.246], [1.586, 1.565, 19.095], [1.336, 0.053, 15.478], [10.382, 3.949, 22.295], [1.951, 9.236, 18.331], [8.63, 2.655, 22.666], [8.742, 4.18, 18.584], [1.631, 1.285, 21.188], [5.021, 9.129, 18.547], [5.13, 7.907, 22.674], [3.382, 3.947, 22.291], [4.659, 10.469, 15.851], [5.133, 1.284, 21.189], [1.48, 4.077, 18.381], [1.631, 6.766, 19.066], [7.042, 1.532, 17.028], [3.38, 2.696, 20.705], [8.674, 0.363, 16.495], [8.611, 1.628, 19.108], [1.635, 5.095, 22.725], [3.381, 0.169, 20.903], [8.631, 6.541, 21.206], [1.63, 2.655, 22.659], [5.141, 3.919, 18.421], [1.605, 5.658, 17.035], [8.631, 10.352, 22.722], [10.382, 5.425, 20.913], [6.846, 7.917, 18.542], [10.38, 9.204, 22.301], [1.304, 0.388, 17.402], [10.428, 6.893, 17.042], [5.131, 2.654, 22.661], [10.374, 2.7, 20.708], [4.91, 0.773, 14.053], [5.132, 5.094, 22.724], [10.496, 8.062, 18.612], [10.372, 7.952, 20.72], [8.628, 7.908, 22.681], [0.903, 5.399, 15.25], [6.88, 2.698, 20.706], [7.13, 3.951, 16.487], [8.63, 1.288, 21.191], [7.097, 3.066, 18.404], [5.133, 6.536, 21.202], [6.882, 3.947, 22.294], [7.07, 6.962, 16.836], [7.332, 9.628, 17.529], [6.636, 5.591, 14.53], [5.556, 0.238, 17.512], [3.381, 9.203, 22.298], [6.883, 5.423, 20.911], [1.632, 10.35, 22.72], [10.223, 2.924, 18.67], [5.13, 10.35, 22.72], [1.628, 7.908, 22.673], [8.633, 5.096, 22.726], [0.536, 4.756, 13.38], [3.367, 2.982, 18.627], [6.881, 9.202, 22.3], [8.717, 9.503, 14.834], [1.631, 6.538, 21.203], [6.882, 0.17, 20.906], [3.379, 7.948, 20.717], [8.677, 7.268, 19.107], [3.247, 6.831, 16.939], [6.375, 9.995, 13.781], [6.851, 4.375, 12.379], [7.55, 3.468, 14.591], [8.779, 6.755, 15.291], [3.021, 0.465, 13.494], [4.58, 2.608, 15.009], [1.853, 10.461, 11.706], [5.321, 5.443, 16.555], [10.215, 1.75, 16.985]]}, "structure_after_r2SCAN": {"cell_angstrom": [10.5, 10.5, 28.0], "elements": "O Si Si Si O O O Si O O O Si Si O Si O Si Si Si O Si O O Si O O O Si Si O O O O O Si O O Si O O Si O O O O Si O O Si O O O O Si O Si O O O Si Si O O Si O O O O O O O O O O O O O O O Hf O O O Hf O O O Hf O O Hf O Hf O O O O Hf O O O Hf O O Hf O O Hf Hf Hf O O O Hf O Hf O O O O O Hf Hf Hf Hf O O O Hf Hf O O Hf O O O Hf Hf Hf O Hf O O O O O O Sc Nd O O Sc Nd O", "tags": "0011110000011011100100011010011000111010011111001101010011111000110111101221211111121212122121112112222112212112212122121212211112221222112122211111111111", "positions_angstrom": [[3.377, 3.662, 5.951], [4.443, 4.417, 6.935], [7.175, 6.6, 9.056], [6.373, 3.081, 11.672], [7.061, 7.308, 12.522], [2.48, 7.395, 11.747], [4.053, 10.207, 8.399], [3.452, 9.07, 7.396], [10.32, 10.194, 5.764], [0.429, 7.787, 7.048], [9.6, 4.135, 7.262], [3.052, 3.035, 15.634], [4.86, 10.069, 9.964], [0.727, 4.237, 5.307], [3.256, 6.006, 12.022], [3.755, 0.118, 10.965], [0.875, 7.614, 11.443], [1.226, 7.245, 8.396], [0.24, 4.218, 8.381], [2.421, 5.055, 12.989], [5.361, 7.169, 6.879], [0.87, 9.965, 8.219], [9.397, 2.346, 5.274], [6.656, 7.665, 10.981], [0.798, 1.238, 10.151], [4.699, 8.564, 6.492], [8.165, 0.102, 12.106], [9.644, 3.925, 5.675], [10.428, 0.563, 8.894], [0.593, 9.087, 11.945], [8.985, 0.299, 9.624], [4.219, 6.012, 6.812], [7.773, 5.666, 7.906], [6.551, 6.678, 5.887], [0.873, 2.834, 10.711], [5.053, 3.235, 10.774], [10.298, 3.603, 9.76], [0.819, 9.331, 6.719], [6.082, 2.261, 13.022], [2.749, 7.837, 8.234], [1.814, 3.294, 6.154], [7.924, 7.82, 9.899], [1.763, 2.71, 14.688], [0.563, 0.962, 12.948], [4.707, 6.256, 12.704], [1.516, 1.138, 14.177], [6.019, 4.172, 6.542], [0.948, 5.666, 8.492], [7.775, 0.735, 10.638], [7.591, 2.364, 10.86], [9.992, 1.498, 7.641], [0.042, 6.448, 12.221], [1.41, 1.772, 5.743], [3.79, 3.913, 10.028], [2.364, 9.515, 6.268], [7.235, 5.285, 6.397], [2.89, 2.025, 16.962], [2.444, 3.087, 10.404], [0.642, 7.695, 9.828], [7.828, 10.565, 13.721], [6.249, 5.926, 12.951], [4.112, 3.984, 8.459], [5.928, 7.349, 8.407], [10.37, 1.303, 6.06], [6.413, 6.074, 10.405], [8.082, 1.493, 14.59], [1.483, 3.366, 7.752], [6.328, 0.331, 9.956], [5.408, 8.636, 10.678], [0.411, 3.309, 12.14], [3.534, 5.407, 10.543], [8.346, 4.826, 5.28], [3.048, 4.468, 16.389], [3.232, 5.781, 20.882], [10.231, 0.53, 20.879], [9.906, 10.008, 17.603], [6.731, 8.308, 20.691], [5.028, 6.975, 18.991], [4.79, 1.78, 18.98], [3.291, 8.159, 18.583], [8.999, 4.723, 14.254], [1.445, 1.867, 19.06], [1.244, 0.244, 15.477], [10.232, 4.307, 22.267], [1.803, 9.508, 18.305], [8.48, 3.013, 22.639], [8.632, 4.468, 18.498], [1.481, 1.643, 21.161], [4.854, 9.414, 18.486], [4.981, 8.265, 22.647], [3.232, 4.305, 22.264], [4.605, 10.679, 15.807], [4.983, 1.642, 21.161], [1.354, 4.355, 18.305], [1.488, 7.045, 19.026], [6.924, 1.8, 17.009], [3.23, 3.054, 20.678], [8.532, 0.576, 16.498], [8.473, 1.94, 19.083], [1.485, 5.453, 22.698], [3.231, 0.527, 20.876], [8.482, 6.899, 21.178], [1.481, 3.013, 22.632], [4.995, 4.227, 18.351], [1.484, 5.927, 16.967], [8.482, 10.71, 22.695], [10.232, 5.783, 20.886], [6.686, 8.186, 18.502], [10.231, 9.562, 22.274], [1.166, 0.656, 17.387], [10.275, 7.138, 16.997], [4.982, 3.012, 22.633], [10.224, 3.058, 20.68], [4.829, 0.943, 14.011], [4.982, 5.452, 22.697], [10.344, 8.309, 18.571], [10.223, 8.309, 20.692], [8.479, 8.266, 22.653], [0.755, 5.635, 15.202], [6.73, 3.056, 20.679], [6.973, 4.214, 16.467], [8.481, 1.646, 21.164], [6.972, 3.365, 18.355], [4.984, 6.894, 21.175], [6.733, 4.305, 22.266], [6.914, 7.212, 16.812], [7.175, 9.901, 17.535], [6.502, 5.742, 14.523], [5.417, 0.533, 17.497], [3.232, 9.561, 22.27], [6.734, 5.781, 20.883], [1.483, 10.708, 22.692], [10.096, 3.202, 18.628], [4.98, 10.708, 22.693], [1.479, 8.266, 22.645], [8.483, 5.454, 22.699], [0.435, 4.873, 13.364], [3.238, 3.274, 18.585], [6.732, 9.56, 22.273], [8.57, 9.602, 14.864], [1.482, 6.895, 21.175], [6.732, 0.528, 20.879], [3.229, 8.306, 20.69], [8.521, 7.546, 19.08], [3.13, 7.084, 16.898], [6.265, 10.134, 13.705], [6.842, 4.502, 12.377], [7.418, 3.618, 14.6], [8.642, 6.862, 15.315], [2.94, 0.608, 13.493], [4.465, 2.79, 14.941], [1.848, 10.517, 11.718], [5.181, 5.714, 16.533], [10.068, 1.989, 16.962]]}, "notes_on_the_results": {"known_limit": "Where our DFT code holds a lanthanide's 4f shell in the core, it uses pslibrary's PAW files with an added f projector. That projector was set by agreement with VASP, so a repeat in VASP isn't wholly independent. "}, "run_times": ["melt and quench of 2 cells with the learned potential PET-MAD, 64 runs (154 atoms): 2,997 to 4,966 s each on 4 vCPUs (AMD EPYC, Intel Xeon).", "r²SCAN relaxation in our DFT code, 128 runs (154 atoms): 98 to 805 s each on 16 vCPUs (AMD EPYC, Intel Xeon).", "HSE06 single point in our DFT code, 4 runs (154 atoms): 372 to 585 s each on 16 vCPUs (AMD EPYC)."]}